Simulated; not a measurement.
{"formula": "K2ThNpO6", "space_group": "Fm-3m", "property": "effective masses", "method": {"name": "r²SCAN without spin–orbit coupling or phonons, as the bare bands' conductivity masses, averaged over each edge's carriers at 300 K", "program": "The DFT code and BoltzTraP2 26.3.1"}, "notes": ["The distance to the next band is the least at one k-point, among the states within 0.1 eV of the edge.", "The masses are averaged over magnetic domains.", "The moments are held in their order, which a real crystal may have lost at 300 K. Another order, even of nearly the same energy, can halve or double a heavy mass.", "Values are capped at 50 mₑ. A heavier mass is only rough, and the interpolation's noise can make it far too light.", "In reality an actinide's 5f bands are much changed by spin–orbit coupling and by correlation, which are left out, so the figures for any edge that is made of them are only a rough guide.", "The remaining notes are on the crystal's structure and ground state.", "A partly filled 5f shell has several states in r²SCAN, and a calculation can end in one that is up to 0.1 eV per atom above the lowest, with another gap and another ranking of the magnetic orders.", "The ground state's moments on neptunium are the spins alone, without the orbital moments that spin–orbit coupling brings. The real moments on neptunium, and their order, may be quite different, or they may vanish.", "r²SCAN puts the filled 5f levels of neptunium too high and the empty ones too low, so the real gap may be much wider than r²SCAN's, as it was by 1.5 to 2 eV in our tests of three dioxides.", "With spin–orbit coupling a gap in r²SCAN is usually too narrow, so it needn't be nearer the real one than the gap without.", "r²SCAN can choose the wrong magnetic order, or give one to a crystal that really has none."], "caution": "Some of these results are doubtful; see the notes after them.", "values": {"electron_mass_mₑ": 15, "electron_density_of_states_mass_mₑ": 23, "effective_density_of_conduction_states_at_300_K_per_cm3": 2.8e+21, "distance_to_the_next_conduction_band_of_its_spin_eV": 0.0, "hole_mass_mₑ": "over 50", "hole_density_of_states_mass_mₑ": 37, "effective_density_of_valence_states_at_300_K_per_cm3": 5.6e+21, "distance_to_the_next_valence_band_of_its_spin_eV": 0.47}, "structure": {"cell": {"a": 8.729}, "sites": [["K", "8c", 0.25, 0.25, 0.25], ["Th", "4a", 0, 0, 0], ["Np", "4b", 0.5, 0.5, 0.5], ["O", "24e", 0.2629, 0, 0]], "relaxed_in": "r²SCAN", "starting_structure": "a calculated one from the Alexandria database"}, "ground_state": {"method": "r²SCAN", "program": "dft", "energy_above_hull_meV_per_atom": 69, "magnetic_order": "antiferromagnetic"}, "notes_on_the_results": {"notes": ["Two bands of one spin meet at the conduction bottom, to within 5 meV.", "Holes: 8000 mₑ in all directions. Their density-of-states mass, with all bands and valleys, is 36.8 mₑ. At the edge's own wavevector, the next band of its spin lies 0.99 eV lower. Among the states within 0.1 eV of the edge, that vertical distance falls to about 0.47 eV.", "The gap of these bands, 2.23 eV, is well under HSE06's, 3.90, so their edges may be other states than the real ones, or have other shapes.", "The magnetic cell is twice as large as the crystal's primitive cell. That folds the bands, so the next band can be the same one, brought from another wavevector."], "on_the_method": {"known_error": "We have no test on magnets or on bands as narrow as its electrons' and holes', whose masses depend strongly on the functional, and whose real carriers often hop as small polarons."}}, "run_times": {"this_property": ["r²SCAN single point with band energies, 5 runs (20 atoms, 108 k-points, spin-polarised): from 14 s (bands at 1 k-point) to 1.8 min (bands at 320 k-points) on 16 vCPUs (Intel Xeon), summing to 5.4 min.", "BoltzTraP2, band interpolation and Boltzmann transport (20 atoms, 22 bands, 144 irreducible k-points): 6 s on 4 vCPUs (AMD EPYC).", "Together these used 87 vCPU-minutes."]}}